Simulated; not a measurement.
{"formula": "SrI2", "space_group": "Pbca", "property": "effective masses", "method": {"name": "r²SCAN+rVV10 without spin–orbit coupling or phonons, as the bare bands' conductivity masses, averaged over each edge's carriers at 300 K", "program": "The DFT code and BoltzTraP2 26.3.1", "known_error": "In our tests against HSE06 with spin–orbit coupling, r²SCAN's mean masses were 8% off for the electrons of 12 semiconductors and 13% off for the holes of nine, which were mostly too light."}, "notes": ["A carrier's mass is the harmonic mean over directions.", "The distance to the next band is the least at one k-point, among the states within 0.1 eV of the edge.", "Spin–orbit coupling on its heavy atoms can change the masses markedly.", "Coordinates of k are in the reciprocal axes of the conventional cell.", "The remaining notes are on the crystal's structure and ground state.", "The gap of a halide in r²SCAN+rVV10 is typically 25 to 35% too narrow, by our tests.", "With spin–orbit coupling a gap in r²SCAN+rVV10 is usually too narrow, so it needn't be nearer the real one than the gap without."], "caution": "Some of these results are doubtful; see the notes after them.", "values": {"electron_mass_mₑ": 1.4, "electron_masses_by_direction_mₑ": {"along c": 0.97, "along b": 1.1, "along a": 3.6}, "electron_density_of_states_mass_mₑ": 2.7, "effective_density_of_conduction_states_at_300_K_per_cm3": 1.1e+20, "conduction_bottom_at": "near k = (0, 0, 0.3)", "distance_to_the_next_conduction_band_eV": 0.0, "hole_mass_mₑ": 2.2, "hole_masses_by_direction_mₑ": {"along a": 0.84, "along c": 9.6, "along b": 11}, "hole_density_of_states_mass_mₑ": 7.1, "effective_density_of_valence_states_at_300_K_per_cm3": 4.7e+20, "valence_top_at": "Γ", "distance_to_the_next_valence_band_eV": 0.0}, "structure": {"cell": {"a": 7.89, "b": 15.143, "c": 8.273}, "sites": [["Sr", "8c", 0.222, 0.109, 0.0521], ["I", "8c", 0.0069, 0.0365, 0.7298], ["I", "8c", 0.168, 0.7008, 0.3962]], "relaxed_in": "r²SCAN+rVV10", "starting_structure": "a measured one from the Crystallography Open Database"}, "ground_state": {"method": "r²SCAN+rVV10", "program": "dft", "energy_above_hull_meV_per_atom": 0, "magnetic_order": "none"}, "notes_on_the_results": {"notes": ["HSE06 puts the conduction bottom at Γ, so the electrons' masses may differ from these.", "The remaining notes are on the crystal's structure and ground state.", "The ground state's band edges weren't searched for again with spin–orbit coupling, so its gap with that may be too wide."]}, "run_times": {"this_property": ["r²SCAN+rVV10 single point with band energies, 6 runs (24 atoms, 12 k-points): from 17 s (bands at 20 k-points) to 2.5 min (bands at 320 k-points) on 16 vCPUs (AMD EPYC), summing to 8.2 min.", "r²SCAN+rVV10 single point with band energies (24 atoms, 12 k-points, bands at 1 k-point): 15 s on 4 vCPUs (AMD EPYC).", "BoltzTraP2, band interpolation and Boltzmann transport (24 atoms, 19 bands, 616 irreducible k-points): 14 s on 4 vCPUs (Intel Xeon).", "Together these used 2.2 vCPU-hours."]}}